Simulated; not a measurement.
{"formula": "Sr2TiO4", "space_group": "P2_1/c", "property": "Seebeck coefficient against doping and temperature", "of": {"carriers": "electrons"}, "method": {"name": "Boltzmann equation at a constant relaxation time, on r²SCAN's bands with spin–orbit coupling", "program": "The DFT code and BoltzTraP2 26.3.1", "known_error": "In our only tests with gaps over 1 eV in r²SCAN, on three oxides and TiCoSb, whose gaps reach 2.2 eV, it fell short of all 14 measured coefficients, typically by a third. Our checks add no k-points between the lines that a note describes, so a value can occasionally be off by several times what they show, above all where many bands cross near an edge, as in a supercell."}, "notes": ["Each mass is that of one parabolic band with as many electrons and the same conductivity or Seebeck coefficient.", "The values without an axis are for grains of all orientations side by side. In so low a symmetry the axes are the conductivity's principal ones, which are found anew at each doping and temperature.", "While one sign of carrier conducts, the coefficient depends on how the relaxation time changes with energy, and not on its length. The second set of values has scattering in proportion to the density of states, which in doped crystals missed measurements by more, nearly always falling short, and sometimes had the wrong sign.", "Doping only moves the Fermi level in the static crystal's bands, which is crude at 10²¹ per cm³. Phonon drag and polarons are left out, and whether the crystal can be so doped or so heated isn't calculated.", "The remaining notes are on the crystal's structure and ground state.", "In a wide-gap oxide of Ti, V, Nb, Ta, Mo or W, the gap in r²SCAN is typically 0 to 15% below the measured edge of absorption, by our tests."], "caution": "Some of these results are doubtful; see the notes after them.", "structure": {"cell": {"a": 5.956, "b": 7.296, "c": 11.12, "beta": 116.27}, "sites": [["Sr", "4e", 0.0107, 0.0014, 0.2974], ["Sr", "4e", 0.2877, 0.6541, 0.5668], ["Ti", "4e", 0.3548, 0.2176, 0.5832], ["O", "4e", 0.1425, 0.1651, 0.1366], ["O", "4e", 0.2648, 0.5175, 0.0547], ["O", "4e", 0.2839, 0.1667, 0.9249], ["O", "4e", 0.3147, 0.7443, 0.7991]], "relaxed_in": "r²SCAN", "starting_structure": "a guess, made by putting other elements into another crystal's structure, and relaxing or resizing it with learned potentials"}, "values": {"net_doping_per_cm3": [1e+18, 1e+19, 1e+20, 1e+21], "seebeck_coefficient_microvolt_per_K": {"300 K": [-554, -361, -200, -106], "600 K": [-725, -527, -334, -165], "900 K": [-790, -591, -394, -206]}, "seebeck_coefficient_with_scattering_by_density_of_states_microvolt_per_K": {"300 K": [-450, -254, -74, 21], "600 K": [-592, -394, -200, -37], "900 K": [-672, -474, -278, -95]}, "seebeck_coefficient_by_axis_microvolt_per_K": {"best conducting": {"300 K": [-519, -324, -249, -122], "600 K": [-750, -552, -357, -173], "900 K": [-797, -599, -401, -206]}, "second": {"300 K": [-599, -407, -156, -103], "600 K": [-709, -512, -323, -170], "900 K": [-791, -593, -396, -211]}, "third": {"300 K": [-548, -354, -187, -60], "600 K": [-692, -494, -299, -136], "900 K": [-768, -570, -374, -194]}}, "conductivity_over_relaxation_time_1e18_per_ohm_m_s": {"300 K": [0.015, 0.15, 1.2, 6.7], "600 K": [0.0068, 0.068, 0.65, 5.1], "900 K": [0.0044, 0.044, 0.43, 3.8]}, "conductivity_over_relaxation_time_by_axis_1e18_per_ohm_m_s": {"best conducting": {"300 K": [0.018, 0.17, 1.4, 11], "600 K": [0.0098, 0.098, 0.96, 8.2], "900 K": [0.0068, 0.068, 0.67, 6.1]}, "second": {"300 K": [0.016, 0.16, 1.3, 5.2], "600 K": [0.0061, 0.06, 0.57, 4.2], "900 K": [0.0038, 0.038, 0.37, 3.3]}, "third": {"300 K": [0.012, 0.12, 0.94, 3.6], "600 K": [0.0047, 0.046, 0.43, 2.7], "900 K": [0.0026, 0.026, 0.25, 2.0]}}, "fermi_level_above_the_conduction_band_bottom_eV": {"300 K": [-0.1, -0.04, 0.03, 0.12], "600 K": [-0.3, -0.18, -0.06, 0.08], "900 K": [-0.53, -0.35, -0.17, 0.02]}, "conductivity_mass_in_electron_masses": {"300 K": [1.8, 1.9, 2.3, 4.2], "600 K": [4.1, 4.1, 4.3, 5.6], "900 K": [6.4, 6.4, 6.5, 7.5]}, "seebeck_mass_in_electron_masses": {"300 K": [1.6, 1.6, 2.1, 3.9], "600 K": [3.0, 3.0, 3.1, 3.5], "900 K": [3.3, 3.3, 3.3, 3.4]}, "highest_power_factor_over_relaxation_time_1e10_W_per_m_K2_s": {"300 K": 7.6, "600 K": 14, "900 K": 16}, "doping_at_that_power_factor_per_cm3": {"300 K": 8e+20, "600 K": 1e+21, "900 K": 1e+21}, "seebeck_coefficient_at_that_power_factor_microvolt_per_K": {"300 K": -114, "600 K": -168, "900 K": -206}, "gap_of_these_bands_eV": 4.89}, "ground_state": {"method": "r²SCAN", "program": "dft", "energy_above_hull_meV_per_atom": 34, "magnetic_order": "none"}, "notes_on_the_results": {"notes": ["The bands have a gap of 4.89 eV, against a gap of 4.89 eV without spin–orbit coupling.", "Within 0.3 eV of their bottom, the conduction bands have minima at Γ (one valley), at Γ (one valley, 0.10 eV higher), at a point near k = (0.07, 0, 0.1) (2 valleys, 0.19 eV higher) and at Γ (one valley, 0.29 eV higher). Here k is in the reciprocal axes of the conventional cell. Valleys with a barrier of under 15 meV between them count as one. Where two bands cross, the interpolation can make the crossing look like a valley.", "The sums count the calculated bands' states within 1.2 eV of the band edges, with BoltzTraP2's limit on the Fermi function's argument (fd._FD_XMAX) set to 60. For the second set, our script finds the mean squared velocity at each energy in bins of 0.005 meV, on up to eight randomly shifted k-meshes.", "BoltzTraP2 interpolated the bands from 191 k-points that symmetry leaves distinct, and misses further points near the edges by about 1 meV. The crystal's lattice planes lie up to 10.0 Å apart, so each k-point near a band edge was put on a line of 12 across the zone, at right angles to those planes. As a check, the sums were repeated with lines of half as many, and with a Fourier series that is smoother from one line to the next, each time with other random shifts. That changes the given tables of Seebeck coefficients and conductivities by 5% or less, with a coefficient's size taken as at least 86 μV/K and at most 500.", "The highest power factor is sought among the dopings of 10¹⁷ to 10²¹ per cm³ that give the coefficient the carriers' own sign, and leave the Fermi level within 0.5 eV of the gap. At 900 K it is still rising at one of those limits.", "The remaining notes are on the crystal's structure and ground state.", "The crystal lies 34 meV per atom above another structure of this formula, a measured one (COD 1517788) in space group I4/mmm."]}, "run_times": {"this_property": ["r²SCAN+SOC single point with band energies, 2 runs (28 atoms, 24 k-points): 63 s (bands at 32 k-points) and 1.8 min (bands at 56 k-points) on 16 vCPUs (Intel Xeon).", "r²SCAN+SOC single point with band energies (28 atoms, 24 k-points, bands at 141 k-points): 2.0 min on 16 vCPUs (Intel Xeon).", "BoltzTraP2, band interpolation and Boltzmann transport, 3 runs (28 atoms, 34 bands): from 31 s (98 irreducible k-points) to 34 s (191 irreducible k-points) on 4 vCPUs (AMD EPYC), summing to 98 s.", "BoltzTraP2, band interpolation and search for valleys (28 atoms, 34 bands, 56 irreducible k-points): 2 s on 4 vCPUs (AMD EPYC).", "Together these used 85 vCPU-minutes."]}}